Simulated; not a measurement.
{"formula": "Y6SnBi2Te3", "space_group": "C2/m", "property": "plasma frequency and Fermi velocity", "method": {"name": "r²SCAN+rVV10", "program": "The DFT code and BoltzTraP2 26.3.1", "known_error": "In our tests on 28 metals, its plasma frequencies missed the measured ones by 13% in the median and were mostly too high, most of all in the magnets Fe and FeSn, at 1.7 and 2.6 times the measured."}, "notes": ["BoltzTraP2 interpolated the bands from 1171 irreducible k-points. The sums over the Fermi surface are at 300 K, without spin–orbit coupling. The plasma frequency is Drude's, unscreened. All electrons are taken to have one mean free path λ, which isn't calculated. Correlations that make electrons heavier are left out."], "structure": {"cell": {"a": 19.146, "b": 4.397, "c": 8.782, "beta": 103.07}, "sites": [["Y", "4i", 0.1613, 0, 0.0828], ["Y", "4i", 0.1672, 0, 0.5808], ["Y", "4i", 0.5001, 0, 0.238], ["Sn", "2a", 0, 0, 0], ["Bi", "4i", 0.3332, 0, 0.6661], ["Te", "2c", 0, 0, 0.5], ["Te", "4i", 0.3313, 0, 0.1664]], "relaxed_in": "r²SCAN+rVV10", "starting_structure": "a calculated one from the Alexandria database"}, "values": {"plasma_frequency_eV": 3.74, "rms_fermi_velocity_1e5_m_per_s": 7.25, "resistivity_times_mean_free_path_1e-16_ohm_m2": 26.1, "lowest_plasma_frequency_eV": 3.67, "highest_plasma_frequency_eV": 3.82, "resistivity_times_mean_free_path_along_best_axis_1e-16_ohm_m2": 25.1, "resistivity_times_mean_free_path_along_worst_axis_1e-16_ohm_m2": 27.2}, "ground_state": {"method": "r²SCAN+rVV10", "program": "dft", "energy_above_hull_meV_per_atom": 9, "magnetic_order": "none"}, "notes_on_the_results": {"notes": ["The plasma frequency is 3.82 eV along b, 3.72 at 30° from the normal to the ab plane and 3.67 at 7° from [10−1], with a root mean square of 3.74. On their own k-mesh, these sums have 0.31 states per eV and atom at the Fermi level.", "The resistivity times λ is 25.1 × 10⁻¹⁶ Ω m² along b, 26.1 at 17° from the normal to the ab plane and 27.2 at 17° from a, with a harmonic mean of 26.1."]}, "run_times": {"this_property": ["r²SCAN+rVV10 single point with band energies, 7 runs (12 atoms, 144 k-points): from 16 s (bands at 69 k-points) to 76 s (bands at 1,171 k-points) on 16 vCPUs (AMD EPYC), summing to 4.3 min.", "BoltzTraP2, band interpolation and Boltzmann transport, 4 runs (12 atoms, 5 bands): from 4 s (69 irreducible k-points) to 7 s (1,171 irreducible k-points) on 4 vCPUs (AMD EPYC), summing to 20 s.", "Together these used 71 vCPU-minutes."]}}